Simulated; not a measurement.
{"formula": "KLiRuCl6", "space_group": "P-31c", "property": "band gap", "method": {"name": "HSE06, without phonons or spin–orbit coupling", "program": "dft", "known_error": "In our one test on a magnet of a 4d or 5d metal HSE06's gap was about 2 eV wider than the measured one, and in 44 magnetic insulators of 3d metals it missed by 0.7 eV on average."}, "notes": ["The least direct gap is taken within one spin.", "HSE06's band edges were sought on its k-mesh, at points where the ground state's bands lie at or near their edges, and where its own levels pointed to a narrower gap. So a place that symmetry doesn't fix is usually taken from those bands, and is only rough.", "Coordinates of k are in the reciprocal axes of the conventional cell.", "The remaining notes are on the crystal's structure and ground state.", "r²SCAN+rVV10 can choose the wrong magnetic order, or give one to a crystal that really has none."], "caution": "The crystal's structure or ground state is in some doubt; see the notes after the results.", "values": {"band_gap_eV": 1.78, "gap_type": "indirect, but nearly direct", "valence_top_at": "near k = (0.3, 0.28, 0.18)", "conduction_bottom_at": "L", "least_direct_gap_eV": 1.79, "least_direct_gap_at": "near k = (0.32, 0.3, 0.18)"}, "structure": {"cell": {"a": 6.316, "c": 13.434}, "sites": [["K", "2b", 0, 0, 0], ["Li", "2c", "1/3", "2/3", 0.25], ["Ru", "2d", "2/3", "1/3", 0.25], ["Cl", "12i", 0.0205, 0.3787, 0.6491]], "relaxed_in": "r²SCAN+rVV10", "starting_structure": "a calculated one from the Alexandria database"}, "ground_state": {"method": "r²SCAN+rVV10", "program": "dft", "energy_above_hull_meV_per_atom": 48, "band_gap_eV": 0.4, "magnetic_order": "ferromagnetic", "kind_of_order_is_decided_in_this_method": false}, "notes_on_the_results": {"notes": ["Both edges belong to the minority spin.", "The remaining notes are on the crystal's structure and ground state.", "The magnetic order is undecided, since the lowest states are too close to rank with confidence.", "The ground state leaves out spin–orbit coupling, which is strong on Ru, and can change or remove the moments, and with them the order and any gap."]}, "run_times": {"this_property": ["HSE06 single point with band energies (18 atoms, 32 k-points, bands at 4 k-points, spin-polarised): 1.9 min on 16 vCPUs (Intel Xeon)."]}}